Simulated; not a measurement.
{"formula": "MgVSiO5", "space_group": "Cc", "property": "refractive index and optical absorption", "method": {"name": "r²SCAN+U by independent particles, moved to HSE06's gap, without excitons, local fields, phonons or spin–orbit coupling", "program": "dft", "known_error": "We have no test on magnets, and in our tests on 54 other crystals with direct gaps over 1.2 eV, it missed the refractive index measured below the gap by 3% on average."}, "notes": ["The onsets share the error of HSE06's gap. In our tests on seven magnetic oxides of Ti or V, HSE06's gap was 0.9 to 2.2 eV wider than the measured one.", "Coordinates of k are in the reciprocal axes of the conventional cell.", "The remaining notes are on the crystal's structure and ground state.", "r²SCAN+U can choose the wrong magnetic order, or give one to a crystal that really has none.", "A U can give moments to a compound with one d electron that really has none, as it does the metal SrVO₃, and VO₂, whose ions really pair."], "caution": "Some of these results are doubtful; see the notes after them.", "structure": {"cell": {"a": 6.04, "b": 8.454, "c": 7.012, "beta": 112.55}, "sites": [["Mg", "4a", 0, 0.1711, 0], ["V", "4a", 0.0109, 0.4819, 0.3189], ["Si", "4a", 0.0126, 0.1903, 0.5923], ["O", "4a", 0.0037, 0.4148, 0.0903], ["O", "4a", 0.1538, 0.3015, 0.4869], ["O", "4a", 0.1954, 0.0948, 0.7919], ["O", "4a", 0.347, 0.442, 0.9335], ["O", "4a", 0.3664, 0.1985, 0.2003]], "relaxed_in": "r²SCAN+U (U = 1 eV on V)", "starting_structure": "a calculated one from the Alexandria database"}, "values": {"refractive_index_at_long_wavelengths": 1.92, "electronic_permittivity": 3.68, "refractive_index_at_589_nm": 1.97, "refractive_index_at_589_nm_by_polarisation": {"nearly perpendicular to the bc plane": 1.88, "along b": 1.9, "at 7° from c": 2.1}, "birefringence_at_long_wavelengths": 0.193, "birefringence_at_589_nm": 0.219, "abbe_number": 26, "onset_of_direct_absorption_at_1_per_μm_eV": 3.23, "onset_above_band_gap_eV": 0.3, "onset_of_direct_absorption_at_10_per_μm_eV": 5.07, "direct_absorption_at_589_nm_per_μm": 0, "efficiency_of_an_ideal_solar_cell_0.5_μm_thick_by_direct_absorption_percent": 2.7}, "ground_state": {"method": "r²SCAN+U", "program": "dft", "energy_above_hull_meV_per_atom": 56, "magnetic_order": "ferromagnetic", "kind_of_order_is_decided_in_this_method": false}, "notes_on_the_results": {"notes": ["Every transition is moved up by 1.59 eV, which makes the least direct gap 2.93 eV, as in HSE06. That is also its band gap.", "The transition across r²SCAN+U's least direct gap, at the zone-boundary point k = (0, 1, 0), is forbidden or nearly so: its Kane energy 2|p|²/m is under 0.01 eV. The first transition at that point whose mean Kane energy is 1 eV or more lies 2.53 eV higher.", "Direct absorption that is under 1 per μm, but can still matter in a thick piece, begins at the least direct gap of 2.93 eV.", "Some polarisation reaches 1 per μm at 3.16 eV, and at 3.32 eV all of them do, a spread of 0.16 eV. The first polarisation lies along b and the last at 4° from a, 90° apart.", "Up to 10 eV, the mean ε₂, smoothed by 0.1 eV, has peaks of 0.33 at 3.5 eV, 3.3 at 6.3 eV and 3.9 at 8.2 eV.", "Sunlight (AM1.5G) offers 2.3 mA/cm² above the band gap of 2.93 eV, of which a film 500 nm thick on a mirror, with no reflection at its front, absorbs 1.1. With only the radiative loss of a perfect absorber with that gap, a film's efficiency would be 2.7%. That is as uncertain as the absorption near the edge.", "The shift exceeds the gap that it corrects, so the strength of the absorption near the edge is uncertain. Where that absorption is strong, the index is uncertain too, even at long wavelengths. In a magnet one shift for all transitions is crude, and those within an ion's own shell, which colour many such crystals, are missing.", "The remaining notes are on the crystal's structure and ground state.", "The crystal's relaxation moved far from the starting structure.", "Another structure of this formula, one from the Materials Project in space group P1, lies 10 meV per atom below the crystal.", "The magnetic order is undecided, since the lowest states are too close to rank with confidence.", "The gap depends on the order: in r²SCAN+U and on the same k-points, another state, with opposed spins and no net moment, has a gap that is 0.19 eV wider."]}, "run_times": {"this_property": ["HSE06 single point with band energies (16 atoms, 45 k-points, bands at 5 k-points, spin-polarised): 41 s on 16 vCPUs (AMD EPYC).", "r²SCAN+U single point with independent-particle optics (16 atoms, 360 k-points, 180-point k-mesh for the optics, 109 bands, k·p interpolation between the k-points, spin-polarised): 57 s on 16 vCPUs (AMD EPYC).", "r²SCAN+U single point with independent-particle optics (16 atoms, 360 k-points, 1 k-point for the optics, 30 empty bands, spin-polarised): 59 s on 16 vCPUs (AMD EPYC).", "Together these used 42 vCPU-minutes."]}}